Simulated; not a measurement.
{"formula": "Bi2MnF12", "space_group": "P1", "property": "refractive index and optical absorption", "method": {"name": "r²SCAN+U by independent particles, moved to HSE06's gap, without excitons, local fields, phonons or spin–orbit coupling", "program": "dft", "known_error": "We have no test on magnets, and in our tests on 54 other crystals with direct gaps over 1.2 eV, it missed the refractive index measured below the gap by 3% on average."}, "notes": ["In a magnet one shift for all transitions is crude, and those within an ion's own shell, which colour many such crystals, are missing. If p, d or f levels of Bi form a band edge, spin–orbit coupling mixes them, which can brighten a weak or forbidden transition, though not one that parity forbids.", "The onsets share the error of HSE06's gap. In our tests on 44 magnetic insulators of 3d metals, HSE06 missed the measured gap, mostly an edge of absorption, by 0.7 eV on average, and was usually too wide.", "Coordinates of k are in the reciprocal axes of the conventional cell.", "The remaining notes are on the crystal's structure and ground state.", "In our tests on five chlorides and bromides, the gap in r²SCAN with a U was up to 1.5 eV too narrow. We have tested no fluoride, whose gap may be several eV too narrow.", "r²SCAN+U can choose the wrong magnetic order, or give one to a crystal that really has none."], "caution": "The crystal's structure or ground state is in some doubt; see the notes after the results.", "values": {"refractive_index_at_long_wavelengths": 1.8, "electronic_permittivity": 3.24, "refractive_index_at_589_nm": 1.88, "refractive_index_at_589_nm_by_polarisation": {"at 41° from b": 1.82, "at 29° from c": 1.9, "at 32° from a": 1.93}, "birefringence_at_long_wavelengths": 0.072, "birefringence_at_589_nm": 0.108, "abbe_number": 9.5, "onset_of_direct_absorption_at_1_per_μm_eV": 2.98, "onset_above_band_gap_eV": 0.09, "onset_of_direct_absorption_at_10_per_μm_eV": 3.03, "direct_absorption_at_589_nm_per_μm": 0, "efficiency_of_an_ideal_solar_cell_0.5_μm_thick_by_direct_absorption_percent": 4.6}, "structure": {"cell": {"a": 5.171, "b": 5.176, "c": 8.285, "alpha": 101.7, "beta": 97.57, "gamma": 108.77}, "sites": [["Bi", "1a", 0, 0, 0], ["Bi", "1a", 0.3809, -0.0401, 0.6522], ["Mn", "1a", 0.7003, 0.5283, 0.3178], ["F", "1a", 0.0134, 0.7588, 0.7196], ["F", "1a", 0.0876, 0.6926, 0.4176], ["F", "1a", 0.1988, 0.7416, 0.0536], ["F", "1a", 0.2312, 0.2201, 0.5634], ["F", "1a", 0.3335, 0.3553, 0.2193], ["F", "1a", 0.3668, 0.208, 0.8892], ["F", "1a", 0.5128, 0.7297, 0.7919], ["F", "1a", 0.6026, 0.7725, 0.4848], ["F", "1a", 0.6736, 0.2853, 0.4384], ["F", "1a", 0.754, 0.796, 0.1992], ["F", "1a", 0.7855, 0.313, 0.1558], ["F", "1a", 0.7799, 0.2187, 0.7466]], "relaxed_in": "r²SCAN+U (U = 1.7 eV on Mn)", "starting_structure": "a calculated one from the Open Quantum Materials Database"}, "ground_state": {"method": "r²SCAN+U", "program": "dft", "energy_above_hull_meV_per_atom": 28, "magnetic_order": "ferromagnetic", "kind_of_order_is_decided_in_this_method": false}, "notes_on_the_results": {"notes": ["Every transition is moved up by 1.01 eV, which makes the least direct gap 2.98 eV, as in HSE06. The band gap in HSE06 is 2.89 eV, and without phonons nothing is absorbed between the two.", "The transition across r²SCAN+U's least direct gap, at a point near k = (0.41, −0.55, 0.33), is weak: its Kane energy 2|p|²/m is 0.20 eV, as a mean over polarisations. No transition at that point up to 3.0 eV higher has a mean Kane energy of 1 eV. But absorption is strong just above that gap, so the transition across the least direct gap doesn't describe the edge.", "The polarisations' onsets lie close together: their spread, from where one reaches 1 per μm to where all do, is 0.05 eV.", "Up to 10 eV, the mean ε₂, smoothed by 0.1 eV, has 8 peaks, of which the lowest in energy and the most prominent are 1.9 at 3.3 eV, 3.1 at 7.5 eV, 3.2 at 8.2 eV and 2.9 at 9.5 eV.", "Sunlight (AM1.5G) offers 2.5 mA/cm² above the band gap of 2.89 eV, of which a film 500 nm thick on a mirror, with no reflection at its front, absorbs 2.0 by direct transitions. With only the radiative loss of a perfect absorber with that gap, a film's efficiency would be 4.6%.", "The remaining notes are on the crystal's structure and ground state.", "The crystal's relaxation moved far from the starting structure.", "Learned potentials relaxed some other structures of this formula and put them higher, and DFT didn't calculate them, so one may still be lower.", "The magnetic order is undecided, since the lowest states are too close to rank with confidence.", "The gap depends on the order: in r²SCAN+U and on the same k-points, another state, with opposed spins and no net moment, has a gap that is 0.05 eV wider."]}, "run_times": {"this_property": ["HSE06 single point with band energies (15 atoms, 48 k-points, bands at 8 k-points, spin-polarised): 65 s on 16 vCPUs (AMD EPYC).", "r²SCAN+U single point with independent-particle optics (15 atoms, 196 k-points, 116 bands, k·p interpolation between the k-points, spin-polarised): 1.7 min on 16 vCPUs (AMD EPYC).", "r²SCAN+U single point with independent-particle optics (15 atoms, 196 k-points, 1 k-point for the optics, 27 empty bands, spin-polarised): 51 s on 16 vCPUs (AMD EPYC).", "Together these used 58 vCPU-minutes."]}}